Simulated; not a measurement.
{"formula": "Rb4CaBr6", "space_group": "R-3c", "property": "relaxed structure and formation energy", "method": {"name": "r²SCAN+rVV10", "program": "dft", "known_error": "On compounds with a large volume per atom in our tests, it missed measured formation enthalpies by 0.06 eV per atom and volumes by 1.7% on average. Its competing phases and elements may have used one too. Put on one zero, their energies agreed within 0.13 meV per atom in nine of ten, but about one magnetic run in fifty ended in another state."}, "notes": ["A learned potential took the relaxation's first steps, and DFT finished it. No distortion of lower symmetry was looked for, except any that an order of spins or orbitals brings, so the crystal may be unstable against one.", "The hull is built from a list of measured and predicted phases of these elements, in the same method. Most of those were relaxed by a learned potential and then loosely by DFT, which in a few left the potential's cell as it was.", "A label such as Rb1 counts that element's sites, in the structure's order.", "The formation energy is relative to bcc Rb, fcc Ca and solid Br₂.", "Our list of phases has no other structure of this formula, so none was compared.", "The gap of a halide in r²SCAN+rVV10 is typically 25 to 35% too narrow, by our tests."], "values": {"formation_energy_eV_per_atom": -2.101, "energy_above_hull_meV_per_atom": 0, "cohesive_energy_eV_per_atom": 3.41, "band_gap_eV": 4.91, "gap_is_direct": true, "least_direct_gap_eV": 4.91, "density_g_per_cm3": 3.56, "volume_Å3_per_atom": 36.51, "magnetic_order": "none", "dimensions_of_bonding": 3, "is_polar": false, "nearest_neighbours_Å": {"Ca–Br": 2.89, "Rb–Br": 3.37}, "neighbours": {"Rb1": "6 Br at 3.37 Å [distorted RbBr₆ trigonal prism]", "Rb2": "8 Br at 3.50 to 3.65 Å", "Ca": "6 Br at 2.89 Å [CaBr₆ octahedron]", "Br": "1 Ca at 2.89 Å and 5 Rb at 3.37 to 3.65 Å"}, "lowest_mixture_of_other_formulas": [{"formula": "RbBr", "space_group": "Pm-3m", "share_of_atoms": 0.545, "formation_energy_eV_per_atom": -1.985, "structure_is_from": "the Materials Project"}, {"formula": "RbCaBr3", "space_group": "Cmcm", "share_of_atoms": 0.455, "formation_energy_eV_per_atom": -2.219, "structure_is_by_analogy": true}], "energy_above_that_mixture_meV_per_atom": -9}, "structure": {"cell": {"a": 13.056, "c": 16.322}, "sites": [["Rb", "6a", 0, 0, 0.25], ["Rb", "18e", 0.3762, 0, 0.25], ["Ca", "6b", 0, 0, 0], ["Br", "36f", 0.0306, 0.1936, 0.3975]], "relaxed_in": "r²SCAN+rVV10", "before_relaxation": {"source": "a calculated one from the Materials Cloud three-dimensional crystals database, as copied in the data set Massive Atomic Diversity", "space_group": "R-3c", "cell": {"a": 13.031, "c": 16.284}, "sites": [["Rb", "6a", 0, 0, 0.25], ["Rb", "18e", 0.3762, 0, 0.25], ["Ca", "6b", 0, 0, 0], ["Br", "36f", 0.0304, 0.1927, 0.398]]}}, "notes_on_the_results": {"notes": ["The RbBr in the mixture lies 3 meV per atom below its usual form, which is in space group Fm-3m (COD 9009737).", "The relaxed crystal is itself among the listed phases, one from Alexandria.", "No moments survive from a start with parallel spins.", "The band gap is direct, at Γ. The valence bands are as high at a point near k = (0.25, 0.25, 0), to within 0.01 eV. Here k is in the reciprocal axes of the conventional cell."]}, "run_times": {"relaxation_and_ground_state": ["The learned potential PET-MAD, first guess at the structure, which DFT may not use (22 atoms): 16 s on 4 vCPUs (AMD EPYC).", "r²SCAN+rVV10 single point (22 atoms, 3×3×3 k-mesh, spin-polarised): 10 s on 16 vCPUs (AMD EPYC).", "r²SCAN+rVV10 relaxation, 2 runs (22 atoms): 12 s (54 k-points, 2 steps) and 13 s (3×3×3 k-mesh, 5 steps) on 16 vCPUs (AMD EPYC).", "r²SCAN+rVV10 single point with band energies, 2 runs (22 atoms, 3×3×3 k-mesh): 11 s (bands at 12 k-points) and 12 s (bands at 24 k-points) on 16 vCPUs (AMD EPYC).", "Together these used 17 vCPU-minutes."]}}